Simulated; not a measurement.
{"formula": "La3Ni3Si7", "space_group": "Amm2", "property": "relaxed structure and formation energy", "method": {"name": "r²SCAN", "program": "dft", "known_error": "On alloys and other crystals with few anions or none in our tests, it missed measured formation enthalpies by 0.05 eV per atom and volumes by 1.5% on average. Its competing phases and elements may have used any of our builds. Put on one zero, their energies agreed within 0.13 meV per atom in nine of ten, but about one magnetic run in fifty ended in another state."}, "notes": ["A learned potential took the relaxation's first steps, and DFT finished it. No distortion of lower symmetry was looked for, except any that an order of spins or orbitals brings, so the crystal may be unstable against one.", "The hull is built from a list of measured and predicted phases of these elements, in the same method. Most of those were relaxed by a learned potential and then loosely by DFT, which in a few left the potential's cell as it was.", "In our tests the cohesive energies of 22 transition metals missed by 0.4 eV per atom on average, and a compound carries its elements' errors in proportion.", "The states at the Fermi level are averaged over about 0.1 eV.", "A label such as La1 counts that element's sites, in the structure's order.", "The formation energy is relative to double hcp La, ferromagnetic fcc Ni and diamond Si.", "Our list of phases has no other structure of this formula, so none was compared.", "The relaxed crystal is itself among the listed phases, one from the Materials Project."], "values": {"formation_energy_eV_per_atom": -0.771, "energy_above_hull_meV_per_atom": 0, "cohesive_energy_eV_per_atom": 5.27, "band_gap_eV": 0.0, "states_at_fermi_level_per_eV_per_atom": 0.29, "unenhanced_sommerfeld_coefficient_mJ_per_K2_per_mol_of_atoms": 0.69, "density_g_per_cm3": 5.75, "volume_Å3_per_atom": 17.55, "magnetic_order": "none", "dimensions_of_bonding": 3, "is_polar": true, "nearest_neighbours_Å": {"Ni–Si": 2.28, "La–Si": 3.11}, "neighbours": {"La1 and La2": "10 Si at 3.12 to 3.24 Å and 4 Ni at 3.21 to 3.27 Å", "La3": "12 Si at 3.11 to 3.23 Å and 4 Ni at 3.23 Å", "Ni1, Ni2 and Ni3": "5 Si at 2.28 to 2.42 Å and 4 La at 3.21 to 3.27 Å", "Si1": "1 Ni at 2.28 Å, 4 Si (2 at 2.53 and 2 at 2.56 Å) and 4 La at 3.11 Å", "Si2 and Si4": "4 Ni at 2.34 to 2.38 Å, 4 Si at 2.95 Å and 4 La at 3.13 to 3.20 Å", "Si3 and Si5": "2 Ni at 2.30 to 2.34 Å, 2 Si at 2.53 to 2.56 Å and 4 La at 3.17 to 3.23 Å [4 more Si at 2.95 Å]", "Si6 and Si7": "1 Ni at 2.35 to 2.42 Å, 2 Si at 2.48 Å and 6 La at 3.12 to 3.24 Å"}, "shortest_distances_of_other_pairs_Å": {"Ni–Ni": 3.68}, "lowest_mixture_of_other_formulas": [{"formula": "LaNiSi2", "space_group": "Cmcm", "share_of_atoms": 0.615, "formation_energy_eV_per_atom": -0.832, "structure_is_from": "the Materials Project"}, {"formula": "LaNiSi3", "space_group": "I4mm", "share_of_atoms": 0.385, "formation_energy_eV_per_atom": -0.667, "structure_is_by_analogy": true}], "energy_above_that_mixture_meV_per_atom": -3}, "structure": {"cell": {"a": 4.221, "b": 4.129, "c": 26.175}, "sites": [["La", "2a", 0, 0, 0], ["La", "2a", 0, 0, 0.3672], ["La", "2b", 0.5, 0, 0.682], ["Ni", "2a", 0, 0, 0.1321], ["Ni", "2b", 0.5, 0, 0.548], ["Ni", "2b", 0.5, 0, 0.8135], ["Si", "2a", 0, 0, 0.2192], ["Si", "2a", 0, 0, 0.5899], ["Si", "2a", 0, 0, 0.7753], ["Si", "2b", 0.5, 0, 0.0902], ["Si", "2b", 0.5, 0, 0.2748], ["Si", "2b", 0.5, 0, 0.4581], ["Si", "2b", 0.5, 0, 0.9059]], "relaxed_in": "r²SCAN", "before_relaxation": {"source": "a calculated one from the Materials Project", "space_group": "Amm2", "cell": {"a": 4.216, "b": 4.13, "c": 26.163}, "sites": [["La", "2a", 0, 0, 0], ["La", "2a", 0, 0, 0.3674], ["La", "2b", 0.5, 0, 0.6821], ["Ni", "2a", 0, 0, 0.1324], ["Ni", "2b", 0.5, 0, 0.5479], ["Ni", "2b", 0.5, 0, 0.8138], ["Si", "2a", 0, 0, 0.2196], ["Si", "2a", 0, 0, 0.5901], ["Si", "2a", 0, 0, 0.7754], ["Si", "2b", 0.5, 0, 0.0902], ["Si", "2b", 0.5, 0, 0.275], ["Si", "2b", 0.5, 0, 0.4581], ["Si", "2b", 0.5, 0, 0.9061]]}}, "notes_on_the_results": {"notes": ["No lower state came from starting with parallel or opposed spins."]}, "run_times": {"relaxation_and_ground_state": ["The learned potential PET-OMat, first guess at the structure, which DFT may not use (13 atoms): 8 s on 4 vCPUs (Intel Xeon).", "r²SCAN single point, 11 runs (13 atoms): from 17 s (270 k-points, light settings) to 61 s (243 k-points, light settings) on 4 vCPUs, summing to 5.9 min.", "r²SCAN single point (26 atoms, 144 k-points, spin-polarised, light settings): 43 s on 16 vCPUs (AMD EPYC).", "r²SCAN single point (26 atoms, 135 k-points, spin-polarised, light settings): 4 s on one H100 GPU.", "r²SCAN relaxation (13 atoms, 243 k-points, 5 steps): 67 s on 4 vCPUs (Intel Xeon 6975P-C).", "r²SCAN single point with band energies (13 atoms, 200 k-points, bands at 179 k-points): 49 s on 4 vCPUs (AMD EPYC 9R45).", "Together these used 43 vCPU-minutes and 4 s of an H100."]}}